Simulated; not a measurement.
{"formula": "MgSeO4", "space_group": "Pnma", "property": "refractive index and optical absorption", "method": {"name": "r²SCAN by independent particles, moved to HSE06's gap, without excitons, local fields, phonons or spin–orbit coupling", "program": "dft", "known_error": "In our tests on 54 crystals with direct gaps over 1.2 eV, it missed the refractive index measured below the gap by 3% on average, while Abbe numbers were about a quarter too high, and absorption near the edge was often only half the measured."}, "notes": ["The remaining notes are on the crystal's structure and ground state.", "The gap in r²SCAN is typically 20 to 30% too narrow, by our tests."], "structure": {"cell": {"a": 9.035, "b": 6.712, "c": 4.918}, "sites": [["Mg", "4a", 0, 0, 0], ["Se", "4c", 0.1808, 0.25, 0.4756], ["O", "4c", 0.1219, 0.25, 0.7941], ["O", "4c", 0.3644, 0.25, 0.4444], ["O", "8d", 0.1247, 0.0467, 0.3281]], "relaxed_in": "r²SCAN", "starting_structure": "a calculated one from the Materials Project"}, "values": {"refractive_index_at_long_wavelengths": 1.69, "electronic_permittivity": 2.87, "refractive_index_at_589_nm": 1.71, "refractive_index_at_589_nm_by_polarisation": {"along a": 1.7, "along b": 1.73, "along c": 1.71}, "birefringence_at_long_wavelengths": 0.026, "birefringence_at_589_nm": 0.026, "abbe_number": 56, "onset_of_direct_absorption_at_1_per_μm_eV": 6.24, "onset_above_band_gap_eV": 0.61, "onset_of_direct_absorption_at_10_per_μm_eV": 6.67, "direct_absorption_at_589_nm_per_μm": 0, "efficiency_of_an_ideal_solar_cell_0.5_μm_thick_by_direct_absorption_percent": 0.0}, "ground_state": {"method": "r²SCAN", "program": "dft", "energy_above_hull_meV_per_atom": 0, "magnetic_order": "none"}, "notes_on_the_results": {"notes": ["Every transition is moved up by 1.32 eV, which makes the least direct gap 5.72 eV, as in HSE06. The band gap in HSE06 is 5.63 eV, and without phonons nothing is absorbed between the two.", "The transition across r²SCAN's least direct gap, at Γ, is weak: its Kane energy 2|p|²/m is 0.06 eV, as a mean over polarisations (0.00 along a, 0.00 along b and 0.17 along c). That is summed over the 2 transitions within about 0.03 eV of the lowest. The first transition at that point whose mean Kane energy is 1 eV or more lies 0.77 eV higher.", "Direct absorption that is under 1 per μm, but can still matter in a thick piece, begins at the least direct gap of 5.72 eV.", "Some polarisation reaches 1 per μm at 6.01 eV, and at 6.42 eV all of them do, a spread of 0.41 eV. By axis, it is first reached at 6.01 eV along a, 6.42 eV along b and 6.27 eV along c.", "Up to 13 eV, the mean ε₂, smoothed, has peaks of 2.1 at 8.6 eV, 3.5 at 10.1 eV, 3.5 at 11.0 eV and 4.3 at 12.4 eV.", "The onsets share the error of HSE06's gap. In our tests on crystals other than halides to which it gave 4 to 6 eV, HSE06 missed 14 measured band gaps by 0.4 eV on average, nearly always too narrow, and 28 edges of absorption by as much, either way."]}, "run_times": {"this_property": ["HSE06 single point with band energies (24 atoms, 16 k-points, bands at 2 k-points): 19 s on 16 vCPUs (AMD EPYC).", "r²SCAN single point with independent-particle optics, 2 runs (24 atoms, 60 k-points): 24 s (1 k-point for the optics, 40 empty bands) and 6.0 min (67 empty bands) on 4 vCPUs (AMD EPYC).", "Together these used 31 vCPU-minutes."]}}